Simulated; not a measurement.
{"property": "capture of carriers at a defect's level", "host": "SiGe, ordered as zinc blende (the real alloy is random)", "formula": "SiGe", "space_group": "F-43m", "defect": "an interstitial B", "symbol": "B_i", "level": "(+1/0)", "method": "Every value is calculated by DFT, and not measured, in our plane-wave PAW DFT code. Each is under its method's name: the screened hybrid HSE06; DD-r²SCAN, which is r²SCAN with a share of 1/ε∞ = 0.081 of unscreened exact exchange; the middle-range hybrid HISS; or plain r²SCAN, whose gap is too narrow. The cell has 216 sites, on r²SCAN's lattice, with a shifted 2×2×2 k-mesh and smooth cutoffs centred on 360 eV (HSE06 and HISS) and 390 eV (DD-r²SCAN and r²SCAN). The defect's runs and the band edges take large frozen cores for Ge. Each charge's start came from a search of many sites, shapes and spins in r²SCAN and HSE06. HSE06 relaxed those starts. To find two states that a downhill path joins, one charge's structure is then given the other charge and relaxed. Each method relaxed both states at those spins, and followed each along the line through the minima, with closed shells kept unpolarised. Lower electronic states were searched for at both minima's structures, and not at the other points. The points take a looser SCF tolerance than the default, which moved a test's energy by under 0.2 meV. Where the carrier leaves its orbital on the defect, the difference of the two curves is extended as a straight line. Levels have Kumagai and Oba's correction (Phys. Rev. B 89, 195205), and count from that method's own band edges. Cross-sections follow Alkauskas, Yan and Van de Walle (Phys. Rev. B 90, 075202), on each method's anharmonic curves. All take HSE06's electron–phonon coupling with the bands within 26 meV of the edge, uncorrected for the cell's charge, and a point charge's Sommerfeld factor at HSE06's harmonic mean mass. That analysis is by our own code. There is no spin–orbit coupling, dispersion term, vibrational entropy or narrowing of the gap by vibrations.", "lab_check": {"result": "This kind missed most of the marks that were set before it was compared with measurements. Only its levels passed. The figures are HSE06's, mostly for Si, Ge and GaN, and no gate oxide or silicon nitride was checked.", "levels": "Passed in HSE06 and DD-r²SCAN, and missed in the other two. 55 of 57 were found, and missed by 0.13 eV on average (10% of the gap), and by up to 0.67. DD-r²SCAN's missed by 0.13, HISS's by 0.18 and r²SCAN's by 0.28. Differences within a host missed by 0.14 eV, which is 90% of their mean size, though those over 0.2 eV had the right sign in 93% of pairs. The only three in oxides (Ga₂O₃ and ZnO) were all about 0.4 eV too shallow (34 to 71% of their depth). HSE06's gaps of GaN and AlN are 8% too narrow, and the other hybrids' 5 to 16% too wide. Oxides' gaps may be further off.", "relaxation_energies": "Missed. 20 were too large by 0.17 eV on average (53% of the measured mean), as an offset and not a factor, and the other hybrids' were larger still. In GaN about 0.07 eV of that comes from how the measured ones are defined. Changes within a host were good to 28%, and those over 0.1 eV had the right sign in 96% of pairs. Ten phonon energies were 37% too low, largely as they leave out the ions beyond the cell.", "light": "Missed. All 16 energies were too low, by 0.45 eV on average (17%; DD-r²SCAN's missed by 12% and HISS's by 11%) and by up to 1.3 in ZnO, though changes over 0.2 eV within a host all had the right sign. Ten widths in GaN were within 11% on average, but their order was unreliable.", "cross_sections": "Missed badly. 30 of 44 got a value. The 16 that release under three times their relaxation energy were off by a median factor of 10, and by up to 10⁵. The other 14 were off by a median factor of about 6,000, and by up to 10¹⁰ or more, nearly all too low, as were all 7 at attractive centres.", "barriers": "Missed. The cross-sections' own had a value for only 11, which missed by 0.02 eV on average, or as much as their size. Of the 16 classical barriers on the curves, 8 were under 0.1 eV, and the rest were 0.12 to 2.3 eV. So a high barrier or a small cross-section here doesn't show that the real capture is slow."}, "known_error": "A random sample, of 69 levels of 25 defects, was repeated in HSE06 in a cell about twice as large, at one k-point. In gaps over 2 eV the levels moved by 0.3% of the gap on average, the relaxation energies by 1.5% of their mean and the barriers by 5% of theirs. In narrower gaps those were 1.3%, 7% and 27%, the last mostly in a few cases. Cross-sections typically moved under twofold, but at worst by over 10⁵ (in Ge). By the later, fuller set of those repeats, about one in nine distances between the minima, and one in seven Huang–Rhys factors, moved by 10% or more. Searching 26 crossings in all coordinates changed their barriers by about 20% of their mean, and lowered 5 by over 0.1 eV. In a small cell, VASP's HSE06 repeated 172 sums of the two relaxation energies to 0.3% of their mean in the wider gaps, and to 0.5% in the narrower. In one more it ended in another electronic state, and was 55% higher. A barrier that rests on an extended curve is rough. Searching 47 defects again, with three times the random moves, found a state that was over 0.1 eV lower at 5 of their 154 stable charges (3%), all in oxides.", "definitions": "Q is the mass-weighted distance along the straight line from the higher charge's minimum (x = 0) to the lower's (x = 1). A charge's relaxation energy is its energy at the other's structure above its own minimum. Its phonon energy is from the cell's curvature along Q about that minimum, and its Huang–Rhys factor counts the phonons in its relaxation. A barrier on the curves is the least classical energy at which the two states meet, with the carrier at its band's edge. Tunnelling or a crossing off the line can make a real activation energy far lower, and a repulsive centre's field adds to it. Marcus's is (released − λ)²/4λ, for the mean relaxation energy λ, where the two are within twofold. A capture is inverted if it releases more than the final charge's relaxation energy. Light's energies are vertical ones, between the level and that band's edge. They're given where they lie in the gap and both charges keep the carrier on the defect, and don't show that it glows. A width is at half height, for a Gaussian. It takes one vibration along the line for all those in the cell, and so is narrower than they would give wherever soft and stiff ones both take part. A cross-section is for direct capture by many phonons alone, into one final structure, and is the coefficient over √(3kT/m), with the density-of-states mass. It leaves out capture through excited or hydrogen-like states, other vibrations, Auger capture and light, so a real one can be far larger. The carrier is taken to be in its band, though many oxides trap holes by themselves. A host's atom between the sites, with an empty site beside it, has sometimes just swung aside by about 1 Å, with its bonds whole. A small v is a vacancy.", "band_gap_eV": {"HSE06": 1.09, "DD-r²SCAN": 1.1, "HISS": 1.35, "r²SCAN": 0.77}, "level_above_valence_band_eV": {"HSE06": 0.61, "DD-r²SCAN": 0.55, "HISS": 0.78, "r²SCAN": 0.39}, "distance_between_the_minima_u½Å": {"HSE06": 3.41, "DD-r²SCAN": 3.15, "HISS": 3.01, "r²SCAN": 3.15}, "longest_move_of_an_atom_Å": {"HSE06": 0.37, "DD-r²SCAN": 0.35, "HISS": 0.33, "r²SCAN": 0.35}, "states": [{"charge": 1, "net_spin_μB": 0, "structure_in_HSE06": "One B lies between the sites, with 1 Ge at 1.93 Å and 2 Si at 1.97 Å.", "relaxation_energy_eV": {"HSE06": 0.25, "DD-r²SCAN": 0.23, "HISS": 0.24, "r²SCAN": 0.22}, "phonon_energy_meV": {"HSE06": 14, "DD-r²SCAN": 15, "HISS": 15, "r²SCAN": 14}, "Huang_Rhys_factor": {"HSE06": 18.0, "DD-r²SCAN": 16.0, "HISS": 16.0, "r²SCAN": 15.0}}, {"charge": 0, "net_spin_μB": 1, "structure_in_HSE06": "One B lies between the sites, with 2 Si at 1.95 to 1.96 Å and 1 Ge at 1.97 Å. Of the host's other atoms, these have drawn apart: Ge–Si from 2.40 to 3.32 Å.", "relaxation_energy_eV": {"HSE06": 0.09, "DD-r²SCAN": 0.08, "HISS": 0.08, "r²SCAN": 0.07}, "phonon_energy_meV": {"HSE06": 11, "DD-r²SCAN": 11, "HISS": 12, "r²SCAN": 11}, "Huang_Rhys_factor": {"HSE06": 7.7, "DD-r²SCAN": 6.8, "HISS": 7.0, "r²SCAN": 6.4}}], "electron_capture": {"reaction": "B_i(+1) + e⁻ → B_i(0)", "centre": "attractive", "energy_released_eV": {"HSE06": 0.48, "DD-r²SCAN": 0.55, "HISS": 0.57, "r²SCAN": 0.38}, "barrier_on_the_curves_eV": {"HSE06": "not found, as the level stops moving", "DD-r²SCAN": "not found, as the level stops moving", "HISS": "not found, as the level stops moving", "r²SCAN": "not found, as the level stops moving"}, "emitted_light_eV": {"HSE06": 0.39, "DD-r²SCAN": 0.47, "HISS": 0.49, "r²SCAN": 0.32}, "absorbed_light_that_frees_the_carrier_eV": {"HSE06": 0.73, "DD-r²SCAN": 0.78, "HISS": 0.82, "r²SCAN": 0.6}, "no_cross_section": "The curves give none."}, "hole_capture": {"reaction": "B_i(0) + h⁺ → B_i(+1)", "centre": "neutral", "energy_released_eV": {"HSE06": 0.61, "DD-r²SCAN": 0.55, "HISS": 0.78, "r²SCAN": 0.39}, "barrier_rests_on_an_extended_curve_in": "HSE06, DD-r²SCAN, HISS and r²SCAN", "barrier_on_the_curves_eV": {"HSE06": 0.12, "DD-r²SCAN": 0.1, "HISS": 0.27, "r²SCAN": 0.03}, "emitted_light_eV": {"HSE06": 0.36, "DD-r²SCAN": 0.32, "HISS": 0.54, "r²SCAN": 0.17}, "its_width_at_0_K_eV": {"HSE06": 0.14, "DD-r²SCAN": 0.14, "HISS": 0.15, "r²SCAN": 0.13}, "absorbed_light_that_frees_the_carrier_eV": {"HSE06": 0.7, "DD-r²SCAN": 0.63, "HISS": 0.86, "r²SCAN": 0.46}, "direct_multiphonon_cross_section_at_300_K_cm²": {"HSE06": 7.5e-17, "DD-r²SCAN": 1.5e-16, "HISS": 5.8e-19, "r²SCAN": 1.3e-15}, "its_range_among_the_hybrids_in_decades": 2.4, "in_HSE06": {"coupling_eV_per_u½Å": 0.0052, "coupling_taken_at": "B_i(+1)", "Sommerfeld_factor_at_300_K": 1.0, "coefficient_at_300_K_cm³_per_s": 1.3e-09, "cross_section_cm²": {"150 K": 4.7e-18, "450 K": 2e-16}, "its_activation_energy_near_300_K_eV": 0.08}}, "agreement_between_methods": {"the_level_lies": {"in the gap's upper half": "HSE06, DD-r²SCAN, HISS and r²SCAN"}, "the_electron's_capture_is": {"inverted": "HSE06, DD-r²SCAN, HISS and r²SCAN"}, "the_hole's_capture_is": {"inverted": "HSE06, DD-r²SCAN, HISS and r²SCAN"}, "range_of_λ_among_the_hybrids_as_percent_of_its_mean": 9}, "atoms_in_HSE06": {"orbital_that_takes_the_carrier": "By Löwdin's projections at x = 0.5 and one k-point, which can make like atoms differ, it has 50% on Ge1 (mostly p), and 8% on the half of the atoms that is furthest from the defect.", "bonds_and_near_distances_that_change_most_Å_from_+1_to_0": ["Ge1–B1 1.934 → 1.968", "Ge3–Si5 2.438 → 2.458", "Ge4–Si3 2.390 → 2.371", "Ge5–Si4 2.390 → 2.371", "Si1–B1 1.968 → 1.951", "Ge2–Si1 2.469 → 2.454"], "columns": "atom | place at x = 0, in Å from the defect's middle | move to x = 1, in Å | moments at x = 0 and 1, in μB", "nearest_atoms": ["B1 | 0.00 0.00 0.00 | -0.02 0.00 0.00 | 0.00 0.03", "Ge1 | -1.93 0.00 0.00 | -0.02 -0.26 -0.26 | 0.00 0.38", "Si1 | 0.51 1.34 1.34 | -0.03 -0.01 -0.01 | 0.00 0.02", "Si2 | 0.51 -1.34 -1.34 | 0.04 0.02 0.02 | 0.00 0.03", "Si3 | -2.77 -1.54 1.54 | 0.01 0.02 -0.02 | 0.00 0.05", "Si4 | -2.77 1.54 -1.54 | 0.01 -0.02 0.03 | 0.00 0.05", "Ge2 | -1.09 2.67 2.67 | 0.00 0.00 0.00 | 0.00 0.00", "Ge3 | -1.09 -2.67 -2.67 | 0.01 0.04 0.04 | 0.00 0.04", "Ge4 | -4.01 0.02 2.86 | 0.02 -0.01 -0.01 | 0.00 0.03", "Ge5 | -4.01 2.86 0.02 | 0.02 -0.01 -0.01 | 0.00 0.03", "Si5 | 0.26 -4.11 -4.11 | -0.01 0.01 0.01 | 0.00 0.03"]}, "curves_in_HSE06": {"columns": "x | Q in u½Å | the cell's energy in eV above its own minimum, of B_i(+1) | of B_i(0). Brackets mark a point that the curve leaves out, as one charge's electrons are changing their state there or before it, and a dash one that wasn't obtained.", "points": ["-3.06 | -10.42 | 2.076 | –", "-2.26 | -7.69 | 1.293 | (0.934)", "-1.45 | -4.95 | 0.589 | (0.350)", "-0.72 | -2.46 | 0.147 | 0.143", "0.00 | 0.00 | 0.000 | 0.086", "0.25 | 0.85 | 0.017 | 0.061", "0.50 | 1.70 | 0.066 | 0.033", "0.75 | 2.55 | 0.146 | 0.010", "1.00 | 3.41 | 0.253 | 0.000", "1.80 | 6.14 | (0.733) | 0.139", "2.61 | 8.88 | (1.289) | 0.594", "3.41 | 11.61 | – | 1.399", "4.13 | 14.05 | – | 2.826"]}, "host_crystal": {"primitive_cell_Å": ["2.7734 -2.7734 0.0000", "-2.7734 0.0000 -2.7734", "2.7734 2.7734 0.0000"], "supercell_matrix": [[3, 6, 3], [3, 0, 3], [3, 0, -3]], "nearest_image_Å": 16.6, "means_over_directions_in_HSE06": {"optical_permittivity": 12.37, "static_permittivity": 12.4}, "masses_of_one_band_and_valley_in_HSE06": {"electron": {"density_of_states": 0.33, "harmonic_mean": 0.26}, "hole": {"density_of_states": 0.46, "harmonic_mean": 0.16}}}, "notes_on_the_results": {"notes_with_values_in_HSE06_unless_they_name_another_method": ["This B_i(+1) lies 0.10 eV above the lowest that was found at that charge, and so is metastable. The level between the two charges' lowest states is at 0.71 eV from the valence band's edge.", "B_i(0) is never the lowest charge (a negative U), by at least 0.05 eV: +1 and -1 are equal at 0.67 eV from the valence band's edge.", "In HSE06, DD-r²SCAN, HISS and r²SCAN the level stops moving along the line before it reaches the conduction band. An excited state, which an extended curve may follow, or other motions could still take it there, so this doesn't show that electrons are captured slowly."]}, "run_times": ["HSE06 relaxation and search for lower electronic states in our DFT code, 4 runs (217 atoms): 34 to 62 s each on one H100.", "HSE06 in our DFT code: both charges' relaxations, the points of both curves, and the searches for lower electronic states (217 atoms): 341 s on one H100.", "HSE06 relaxation of the perfect supercell, and band edges in the primitive cell, in our DFT code (216 atoms): 20 s on one H200.", "HSE06 electron–phonon couplings with the band edges in our DFT code (217 atoms): 303 s on one H100.", "DD-r²SCAN in our DFT code: both charges' relaxations, the points of both curves, and the searches for lower electronic states (217 atoms): 510 s on one H100.", "DD-r²SCAN relaxation of the perfect supercell, and band edges in the primitive cell, in our DFT code (216 atoms): 28 s on one H200.", "HISS in our DFT code: both charges' relaxations, the points of both curves, and the searches for lower electronic states (217 atoms): 381 s on one H100.", "HISS relaxation of the perfect supercell, and band edges in the primitive cell, in our DFT code (216 atoms): 24 s on one H200.", "r²SCAN in our DFT code: both charges' relaxations, the points of both curves, and the searches for lower electronic states (217 atoms): 5,961 s on 32 vCPUs (Intel Xeon).", "r²SCAN relaxation of the perfect supercell, and band edges in the primitive cell, in our DFT code (216 atoms): 45 s on 32 vCPUs (AMD EPYC)."]}